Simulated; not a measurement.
{"formula": "AgScS2", "space_group": "R3m", "property": "orbital make-up of the electronic states", "method": {"name": "r²SCAN, with Löwdin's projections of the states", "program": "our DFT code", "known_error": "In our tests on 61 crystals, our DFT code and VASP agreed within 0.05 eV on a centre and 1 point on a share nine times in ten, but another choice of orbitals often changes a share by 10 to 60% of itself, and typically moves a centre by 0.1 eV, or by 0.3 for an early metal's d and 0.7 for a metal's p."}, "notes": ["Our DFT code projects the states on free atoms' orbitals, made orthogonal by Löwdin's method, and our own script averages over energy, so counts and shares are approximate.", "A shell's centre is the mean energy of the middle 80% of its filled states, over all its element's atoms, and its marks are the means around their 10% and 90% points. Its count includes its share of the bonds, so a formally empty shell has one too.", "Energies are from the valence-band top, and states are counted down to −12 eV, or −17 for Sc 3d and S 3p. A shell may have gaps between its marks, so its centre is a mean and needn't be a level. Weight in a distant band can pull a mark far out, and the centre too.", "The shares of the highest filled and the lowest empty state are means over any states that are degenerate with them. Those within 0.3 eV can differ, since a flatter band nearby can outweigh that state.", "The rest of the states lies in shells that aren't named, such as most elements' outer s, or in no orbital, as between the atoms. Most metals' empty p shells aren't projected on, so their neighbours' counts and shares take in part of that weight.", "The d shell of Sc is wide enough to take in part of the neighbours' states, so its weight in the filled states can be too high.", "The remaining notes are on the crystal's structure and ground state.", "r²SCAN puts Cu's and Ag's filled d levels too high, so such a compound's gap is typically 0.6 to 1.1 eV too narrow, and can close."], "caution": "The crystal's structure or ground state is in some doubt; see the notes after the results.", "structure": {"cell": {"a": 3.721, "c": 19.568}, "sites": [["Ag", "3a", 0, 0, 0], ["Sc", "3a", 0, 0, 0.1671], ["S", "3a", 0, 0, 0.574], ["S", "3a", 0, 0, 0.7599]], "relaxed_in": "r²SCAN", "starting_structure": "a calculated one from the Alexandria database"}, "values": {"filled_shells": {"Ag 4d": {"electrons_per_atom": 9.9, "centre_eV": -2.83, "lower_mark_eV": -3.9, "upper_mark_eV": -1.2}, "Sc 3d": {"electrons_per_atom": 1.6, "centre_eV": null, "lower_mark_eV": null, "upper_mark_eV": -0.8}, "S 3p": {"electrons_per_atom": 4.9, "centre_eV": -2.54, "lower_mark_eV": -4.4, "upper_mark_eV": -0.6}}, "shares_within_0.3_eV_of_the_valence_band_top_percent": {"S 3p": 78, "Ag 4d": 16, "Sc 3d": 3, "the rest": 3}, "shares_within_0.3_eV_of_the_conduction_band_bottom_percent": {"Sc 3d": 74, "S 3p": 9, "Ag 4d": 1, "the rest": 16}, "shares_of_the_highest_filled_state_percent": {"S 3p": 82, "Ag 4d": 15, "Sc 3d": 1, "the rest": 2}, "shares_of_the_lowest_empty_state_percent": {"Sc 3d": 73, "S 3p": 9, "Ag 4d": 1, "the rest": 17}}, "ground_state": {"method": "r²SCAN", "program": "our DFT code", "energy_above_hull_meV_per_atom": 39, "magnetic_order": "none"}, "notes_on_the_results": {"notes": ["Part of Sc 3d lies far down, among the s bands, which pull its lower mark down to −9.4 eV, and can pull its centre too, which comes out at −2.89 eV, so neither is given as a value.", "The remaining notes are on the crystal's structure and ground state.", "The crystal lies 39 meV per atom above another structure of this formula, one from Alexandria in space group C2."]}, "run_times": {"this_property": ["Our DFT code, r²SCAN single point with density of states (4 atoms, 8×8×8 k-mesh, 17×17×17 k-mesh for the density of states): 29 s on 4 vCPUs (AMD EPYC)."]}}